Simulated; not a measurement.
{"formula": "Cs2NaAsF6", "space_group": "Fm-3m", "property": "band gap", "method": {"name": "HSE06, without phonons or spin–orbit coupling, but for the values that name the coupling", "program": "dft"}, "notes": ["The change that spin–orbit coupling makes to the gap is from HSE06 made self-consistent with it."], "values": {"band_gap_eV": 6.01, "gap_type": "indirect", "valence_top_at": "W", "conduction_bottom_at": "L", "least_direct_gap_eV": 6.1, "least_direct_gap_at": "L", "band_gap_with_spin_orbit_eV": 5.89, "conduction_bottom_with_spin_orbit_at": "Γ", "least_direct_gap_with_spin_orbit_eV": 6.07}, "structure": {"cell": {"a": 8.87}, "sites": [["Cs", "8c", 0.25, 0.25, 0.25], ["Na", "4a", 0, 0, 0], ["As", "4b", 0.5, 0.5, 0.5], ["F", "24e", 0.2662, 0, 0]], "relaxed_in": "r²SCAN", "starting_structure": "a calculated one from the Materials Project"}, "ground_state": {"method": "r²SCAN", "program": "dft", "energy_above_hull_meV_per_atom": 52, "band_gap_eV": 5.04, "magnetic_order": "none"}, "notes_on_the_results": {"on_the_method": {"known_error": "In our tests on 19 halides to which it gave over 6 eV, HSE06 was 2 eV narrower than the measured gap on average."}}, "run_times": {"this_property": ["HSE06 single point with band energies (10 atoms, 3×3×3 k-mesh, bands at 3 k-points): 7 s on 16 vCPUs (AMD EPYC).", "r²SCAN+SOC single point with band energies (10 atoms, 4×4×4 k-mesh, with a search for the band edges over many further k-points): 7 s on 16 vCPUs (AMD EPYC).", "HSE06+SOC single point with band energies (10 atoms, 3×3×3 k-mesh, bands at 2 k-points): 36 s on 16 vCPUs (AMD EPYC).", "Together these used 13 vCPU-minutes."]}}